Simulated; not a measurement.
{"formula": "Y3RhPt2Sn3", "space_group": "P-62m", "property": "plasma frequency and Fermi velocity", "method": {"name": "r²SCAN", "program": "The DFT code and BoltzTraP2 26.3.1", "known_error": "In our tests on 28 metals, its plasma frequencies missed the measured ones by 13% in the median and were mostly too high, most of all in the magnets Fe and FeSn, at 1.7 and 2.6 times the measured."}, "notes": ["BoltzTraP2 interpolated the bands from 108 irreducible k-points. The sums over the Fermi surface are at 300 K, without spin–orbit coupling. The plasma frequency is Drude's, unscreened. All electrons are taken to have one mean free path λ, which isn't calculated. Correlations that make electrons heavier are left out."], "structure": {"cell": {"a": 7.533, "c": 3.912}, "sites": [["Y", "3f", 0.4062, 0, 0], ["Rh", "1a", 0, 0, 0], ["Pt", "2d", "1/3", "2/3", 0.5], ["Sn", "3g", 0.7445, 0, 0.5]], "relaxed_in": "r²SCAN", "starting_structure": "a calculated one from the Open Quantum Materials Database"}, "values": {"plasma_frequency_eV": 3.65, "rms_fermi_velocity_1e5_m_per_s": 5.31, "resistivity_times_mean_free_path_1e-16_ohm_m2": 20.2, "lowest_plasma_frequency_eV": 2.69, "highest_plasma_frequency_eV": 5.05, "resistivity_times_mean_free_path_along_best_axis_1e-16_ohm_m2": 10.6, "resistivity_times_mean_free_path_along_worst_axis_1e-16_ohm_m2": 36.6}, "ground_state": {"method": "r²SCAN", "program": "dft", "energy_above_hull_meV_per_atom": 0, "magnetic_order": "none"}, "notes_on_the_results": {"notes": ["The plasma frequency is 2.69 eV in the ab plane and 5.05 along c, with a root mean square of 3.65. On their own k-mesh, these sums have 0.39 states per eV and atom at the Fermi level.", "The resistivity times λ is 36.6 × 10⁻¹⁶ Ω m² in the ab plane and 10.6 along c, with a harmonic mean of 20.2."]}, "run_times": {"this_property": ["r²SCAN single point with band energies, 2 runs (9 atoms, 270 k-points): 23 s (bands at 49 k-points) and 41 s (bands at 108 k-points) on 4 vCPUs (AMD EPYC).", "r²SCAN single point with band energies (9 atoms, 270 k-points, bands at 320 k-points): 23 s on 16 vCPUs (AMD EPYC).", "BoltzTraP2, band interpolation and Boltzmann transport, 2 runs (9 atoms, 6 bands): 6 s (49 irreducible k-points) and 6 s (108 irreducible k-points) on 4 vCPUs (AMD EPYC).", "Together these used 11 vCPU-minutes."]}}